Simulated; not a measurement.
{"formula": "FeZr3F15", "space_group": "R-3c", "property": "electronic permittivity and Born charges", "method": {"name": "HSE06 perturbation theory, with the ions held, on the structure from r²SCAN+U (U = 2.5 eV on Fe), in its magnetic order", "program": "dft", "known_error": "In our tests of HSE06 on 15 magnetic insulators, beside four in which it gave no value or didn't finish, the electronic permittivity was typically 6% from the measured one, and no crystal's mean error was much over 10%, except in two compounds of Eu, whose values were 20 and 51% too high."}, "notes": ["The indices and the reflectance, at normal incidence, hold well below the gap and above the vibrations, and the polarisability is by Clausius and Mossotti's relation. A single permittivity is a mean over directions, and the single index and the reflectance follow from the mean electronic permittivity. The principal indices are listed lowest first, and the birefringence is their spread.", "Tensors have x along a and y in the plane of a and b, and a Born tensor is that of the atom at its site's listed position, with a row for each direction of the field. An element's sites are numbered in the structure's order.", "The structure's stability wasn't tested in HSE06.", "The remaining notes are on the crystal's structure and ground state.", "In our tests on five chlorides and bromides, the gap in r²SCAN with a U was up to 1.5 eV too narrow. We have tested no fluoride, whose gap may be several eV too narrow.", "r²SCAN+U can choose the wrong magnetic order, or give one to a crystal that really has none."], "caution": "The crystal's structure or ground state is in some doubt; see the notes after the results.", "structure": {"cell": {"a": 11.95, "c": 11.059}, "sites": [["Fe", "6a", 0, 0, 0.25], ["Zr", "18e", 0.432, 0, 0.25], ["F", "18e", 0.7077, 0, 0.25], ["F", "36f", 0.0579, 0.4808, 0.6227], ["F", "36f", 0.0734, 0.155, 0.1486]], "relaxed_in": "r²SCAN+U (U = 2.5 eV on Fe)", "starting_structure": "a guess, made by putting other elements into another crystal's structure, and relaxing or resizing it with learned potentials"}, "values": {"electronic_permittivity": 2.62, "refractive_index": 1.62, "principal_refractive_indices": [1.617, 1.618, 1.618], "birefringence": 0.001, "reflectance_below_the_gap": 0.056, "electronic_polarisability_Å3_per_formula_unit": 19.1, "electronic_permittivity_tensor": [[2.62, 0, 0], [0, 2.62, 0], [0, 0, 2.62]], "born_charges_e": [{"site": "Fe", "mean": 3.77, "tensor": [[3.89, 0, 0], [0, 3.89, 0], [0, 0, 3.54]]}, {"site": "Zr", "mean": 5.36, "tensor": [[5.28, 0, 0], [0, 5.34, -0.26], [0, -0.14, 5.45]]}, {"site": "F1", "mean": -1.35, "tensor": [[-0.72, 0, 0], [0, -1.13, -0.85], [0, -0.83, -2.19]]}, {"site": "F2", "mean": -1.34, "tensor": [[-1.47, 0.8, 0.6], [0.76, -1.4, -0.52], [0.59, -0.53, -1.17]]}, {"site": "F3", "mean": -1.29, "tensor": [[-0.8, -0.3, 0.14], [-0.29, -2.02, 0.74], [0.14, 0.73, -1.06]]}]}, "ground_state": {"method": "r²SCAN+U", "program": "dft", "energy_above_hull_meV_per_atom": 5, "magnetic_order": "ferromagnetic", "kind_of_order_is_decided_in_this_method": false}, "notes_on_the_results": {"notes": ["The remaining notes are on the crystal's structure and ground state.", "The magnetic order is undecided, since the lowest states are too close to rank with confidence."]}, "run_times": {"this_property": ["HSE06 single point (38 atoms, 2×2×2 k-mesh, spin-polarised): 37 s on 16 vCPUs (Intel Xeon).", "HSE06 DFPT permittivity and Born charges with their ground state (38 atoms, 2×2×2 k-mesh, further k-points of its own for the field's response, spin-polarised): 6.5 min on 32 vCPUs (Intel Xeon).", "Together these used 3.6 vCPU-hours."]}}